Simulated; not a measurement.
{"formula": "RhPtZnIn", "space_group": "F-43m", "property": "magnetic ground state among collinear orders", "method": {"name": "r²SCAN", "program": "dft", "known_error": "On metals with no moment on V to Ni or in an f shell in our tests, it told rightly whether a magnet has a net moment or is an antiferromagnet in 4 of 7, gave moments to 7 of 18 that have no magnetic order, and made weak magnets' moments several times too large. Its competing phases and elements may have used any of our builds. Put on one zero, their energies agreed within 0.13 meV per atom in nine of ten, but about one magnetic run in fifty ended in another state."}, "notes": ["The moments are spins alone, and a site's is that within a sphere whose radius is about 0.4 of its atom's shortest bond.", "The values with spin–orbit coupling rest on a further run, with no atom moved and the spins started along c. All the others leave it out.", "The polarisation is averaged over about 0.1 eV."], "caution": "Some of these results are doubtful; see the notes after them.", "structure": {"cell": {"a": 6.271}, "sites": [["Rh", "4a", 0, 0, 0], ["Pt", "4b", 0.5, 0.5, 0.5], ["Zn", "4c", 0.25, 0.25, 0.25], ["In", "4d", 0.75, 0.75, 0.75]], "relaxed_in": "r²SCAN", "starting_structure": "a calculated one from the Alexandria database"}, "values": {"magnetic_order": "ferromagnetic", "kind_of_order_is_decided_in_this_method": false, "net_moment_μB_per_formula_unit": 0.16, "magnetisation_T": 0.03, "site_moments_μB": {"Rh": 0.12, "Pt": 0.04}, "spin_polarisation_at_fermi_level_percent": 9, "with_spin_orbit": {"sizes_of_spin_moments_μB": {"Rh": 0.14}, "net_spin_moment_μB_per_formula_unit": 0.19}, "without_it_on_the_same_k_points": {"sizes_of_spin_moments_μB": {"Rh": 0.15}, "net_spin_moment_μB_per_formula_unit": 0.21}, "list_of_orders": [{"order": "parallel spins", "energy_meV_per_magnetic_atom": -0.9}, {"order": "no moments", "energy_meV_per_magnetic_atom": 0}]}, "ground_state": {"method": "r²SCAN", "program": "dft", "energy_above_hull_meV_per_atom": 66}, "notes_on_the_results": {"notes": ["By their coarse meshes of k-points, the list's energies can be several meV off.", "The magnetic order is undecided, since the lowest states are too close to rank with confidence. The values are for one of them. DFT often gives a metal weak moments that the real one lacks, so this one's may not be real.", "This is the lowest state found from five collinear starts. The list's distances and energies, per Rh, are from rougher runs with fewer k-points, on the structure relaxed from parallel spins. With the two compared states relaxed and with the full k-points, the best other state lies 1.2 meV per Rh higher."]}}